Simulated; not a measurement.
{"material": "amorphous As₂₂Te₆₆Se₁₂", "nominal_atomic_percent": {"As": 22.0, "Se": 12.0, "Te": 66.0}, "how_its_cells_were_made": "A learned potential (a NEP) cooled 6 melts of about 100 atoms (starting temperature 1200 K) at 0.7 K/ps, under 0.3 GPa, and another, PET-MAD, annealed them. VASP, in r²SCAN+rVV10 without spin, then relaxed each glass's atoms and volume at 0 K. The melts were cooled under a load, which was chosen to bring six trial glasses near their measured densities. So fast a quench leaves more disorder than a real glass has, and the composition may really crystallise or unmix.", "cell": "Number 5 of 6. One cell's values scatter about the glass's.", "atoms_in_the_cell": {"As": 22, "Se": 12, "Te": 66}, "structure": {"method": "A learned potential's quench, last relaxed in r²SCAN+rVV10 by our DFT code.", "cubic_cell_side_angstrom": 15.013, "positions_angstrom": {"As": [[10.02, 12.29, 12.09], [10.83, 8.51, 1.66], [1.27, 12.48, 9.58], [1.73, 4.56, 12.94], [7.2, 0.21, 2.97], [4.98, 0.19, 5.85], [1.25, 2.16, 10.02], [8.99, 3.56, 5.07], [12.97, 10.21, 12.58], [0.39, 10.7, 12.31], [8.06, 13.81, 9.22], [2.91, 10.05, 5.73], [13.05, 7.34, 10.31], [3.91, 7.97, 12.97], [13.15, 14.81, 1.67], [3.57, 12.05, 1.84], [10.42, 4.77, 10.29], [11.97, 5.41, 4.26], [0.52, 7.48, 7.43], [0.7, 5.44, 4.61], [2.79, 0.67, 7.04], [0.8, 9.54, 8.77]], "Se": [[3.51, 14.8, 3.96], [1.8, 13.37, 7.43], [10.15, 5.47, 2.74], [2.3, 10.34, 2.72], [6.95, 4.89, 5.43], [3.14, 9.73, 8.22], [9.98, 14.21, 10.6], [12.68, 9.76, 10.23], [2.28, 2.33, 12.25], [3.35, 1.25, 9.3], [12.43, 12.53, 12.29], [10.74, 7.02, 11.03]], "Te": [[3.48, 11.95, 10.96], [13.99, 5.81, 2.64], [11.34, 8.67, 4.38], [8.43, 3.45, 12.57], [9.04, 7.56, 13.99], [12.93, 11.36, 3.57], [7.43, 6.44, 11.48], [5.01, 10.88, 14.92], [13.25, 3.29, 6.99], [6.63, 2.62, 9.59], [9.83, 5.7, 7.79], [5.82, 8.73, 11.29], [2.59, 6.7, 3.26], [4.94, 4.91, 0.47], [0.42, 9.25, 5.44], [14.91, 13.28, 2.81], [0.92, 7.28, 14.75], [9.18, 2.02, 8.84], [9.53, 11.41, 7.05], [1.14, 8.49, 11.18], [7.08, 11.64, 10.4], [1.69, 13.23, 0.09], [13.23, 4.2, 13.03], [10.35, 14.03, 3.91], [9.73, 4.64, 14.72], [14.4, 0.64, 14.47], [8.81, 7.58, 5.04], [5.43, 12.69, 6.55], [4.85, 0.74, 1.9], [8.59, 14.17, 0.96], [4.29, 5.36, 12.44], [12.88, 7.3, 7.63], [1.45, 4.7, 8.97], [4.81, 7.92, 0.46], [13.32, 6.84, 13.86], [8.21, 8.17, 1.54], [14.65, 0.89, 7.32], [7.16, 5.72, 8.67], [13.51, 11.77, 6.24], [8.6, 1.24, 6.28], [1.46, 2.9, 4.3], [0.43, 14.45, 11.1], [5.3, 3.48, 4.06], [9.6, 10.37, 10.29], [3.3, 13.94, 12.88], [12.13, 2.62, 4.45], [11.88, 1.02, 13.29], [13.88, 2.3, 2.18], [6.21, 12.01, 4.0], [7.87, 11.25, 0.92], [13.24, 14.57, 9.34], [10.39, 1.88, 0.53], [6.38, 2.05, 13.99], [7.29, 14.57, 13.29], [3.69, 6.17, 9.63], [3.42, 3.62, 6.17], [8.24, 2.71, 2.65], [2.38, 3.85, 0.45], [9.0, 11.55, 4.28], [12.98, 4.01, 10.24], [1.02, 10.09, 14.82], [11.52, 13.92, 6.42], [7.7, 9.28, 7.05], [6.1, 14.97, 10.59], [4.1, 7.67, 5.29], [10.91, 11.0, 0.83]]}}, "density": {"method": "The volume that VASP's r²SCAN+rVV10 gave after the learned potential's quench.", "known_error": "It was about 4% under the measured density in 32 chalcogenide glasses and films.", "g_per_cm3": 5.41}, "thermal_conductivity": {"method": "Calculated by the harmonic theory of Allen and Feldman, in r²SCAN+rVV10 without spin, by our plane-wave PAW DFT code. That relaxed the cell's atoms again at its volume, to 0.003 eV/Å, and found its force constants by perturbation theory, at 300 eV and Γ. They were interpolated to 4×4×4 wavevectors. The long-ranged forces of the Born charges are left out in this cell, and the levels there are smeared by 0.05 eV. A mode's diffusivity sums its couplings to the others by the heat flux, and we gave that sum's delta function a Gaussian's standard deviation of 0.29 meV, which is four spacings of the lower half of the modes. The modes have Bose–Einstein statistics, and the structure is frozen at every temperature. Anharmonicity, the long free paths of sound waves, any electrons' heat and a film's interfaces are left out.", "known_error": "It usually reads low, and it failed its check on changes. For about 35 chalcogenide glasses and films at room temperature, it gave a median of about 0.75 of the measured value, and 0.6 to 1.15 for eight in ten. Most bulk selenides read about 0.7, as did Ge₂Sb₂Te₅, the best-measured film, while one laboratory's films and two Te-rich glasses mostly read high. It followed the changes among bulk Ge–Ga–Se glasses, but among like tellurides it did worse than assuming none. Other temperatures are unchecked, and many such glasses soften or crystallise below 600 K.", "at_300_k_w_per_m_k": 0.137, "along_x_y_and_z_at_300_k_w_per_m_k": [0.125, 0.154, 0.132], "by_temperature_w_per_m_k": {"100 K": 0.129, "150 K": 0.134, "200 K": 0.136, "250 K": 0.137, "300 K": 0.137, "400 K": 0.138, "500 K": 0.138, "600 K": 0.138}, "notes_on_the_results": {"cautions": ["Its response to a field was very uneven, or off by over 10% by the program's estimate, so it was run again without the field."]}}, "run_times": ["r²SCAN+rVV10 relaxation, perturbation theory with a field and Allen–Feldman sums in our DFT code (100 atoms): 3,813 s on 16 vCPUs (AMD EPYC).", "r²SCAN+rVV10 relaxation, perturbation theory and Allen–Feldman sums in our DFT code (100 atoms): 2,844 s on 16 vCPUs (AMD EPYC)."]}